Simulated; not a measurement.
{"step": "Cu(P(CH3)3)* → Cu* + P(CH3)3*", "face": "θ-CuAl₂(101)", "about": "Part of a network of reactions for the thermal atomic layer deposition of CuAl2 on itself. The slab was cut from the crystal at rev-vdW-DF2's lattice (a = 6.044, c = 4.870 Å), and is 6.3 Å thick, with its lowest 42% of atoms held and Al and Cu outermost. In rev-vdW-DF2 its surface energy is 20% above that of the lowest face that was tried, (001), at chemical potentials midway between those of the film's equilibria with its two neighbouring solids. In rev-vdW-DF2's tests of this slab with Cl, CO and an adatom, a finer k-mesh than the energies' moved an energy of adsorption by up to 0.03 eV (2.5%), a wider cell (where the site was the same) by 0.01 eV (1.1%), and more held layers by 0.11 eV (10.4%), where the percentages are of those energies' mean size. By rev-vdW-DF2's static energies this ending would take up more Al even at the film's Al-poor limit, so a lone fragment here binds to a face that would probably be partly covered. The film is taken to be this form of the crystal, though it may grow in another, or be amorphous.", "method": "Plane-wave PAW DFT in our DFT code. rev-vdW-DF2 made the structures and vibrations, from starts that learned potentials proposed, and r²SCAN+rVV10, optB88-vdW and RPBE are single points on those structures. optB88-vdW is close kin to rev-vdW-DF2, so their agreement shows little, and RPBE has no dispersion, so it binds large fragments too weakly. A star marks what is adsorbed. Each fragment is alone in its cell on a clean face, where a film that grows is crowded and rough. Energies are electronic, with no zero-point energy unless they say so. The slab is Al48Cu24, with its lowest 30 atoms held, in a cell of 1.41 nm² by 25 Å, with a dipole correction. Its k-mesh is 2×2 shifted for structures and 3×3 shifted for energies, which are extrapolated from a Gaussian smearing of 0.2 eV. Each energy had a search for lower electronic states. rev-vdW-DF2's also tested for a magnet, and the other methods have spin only where it found one. Wavenumbers are with the slab held still, so by the reduced mass the stretch of a bond to one of its atoms is too low, by up to about half where that atom is much the lighter. Reactants and products are each at their lowest found, and apart, from runs that aren't among those timed here. Atoms count as bonded within 1.22 times the sum of their covalent radii plus 0.1 Å, and hollows of different stacking aren't told apart.", "search": "The learned potential PET-MAD began 18 scans and 40 guesses with the bonds half made, and refined the lowest, which it also tried at 24 other places. Another learned potential climbed from 32 copies of the lowest tops. DFT tried 3 of the lowest paths, and a lower one may exist. Moves between sites and conformers are taken to be faster than the step. One calculator jumped between all these structures, which is the likely cause of any warning on its trajectory's energy.", "known_errors": ["Against 15 barriers of small molecules on Ru, Rh, Ir and NiAl, derived from measurements (three are those of functionals that match molecular beams, one of them RPBE), the mean absolute error was 0.41 eV (46% of the mean size) in rev-vdW-DF2, 0.50 (55%) in r²SCAN+rVV10, 0.35 (39%) in optB88-vdW and 0.16 (18%) in RPBE. On average rev-vdW-DF2 put the 7 from the gas 0.56 eV (77%) too low, the 5 splittings on the surface 0.29 eV (31%) too low and the 3 recombinations 0.28 eV (22%) too high. In rev-vdW-DF2, 29 differences between them of over 0.2 eV (0.87 on average) were 58% off, and 86% had the right sign. So rev-vdW-DF2 missed our pass mark (0.2 eV and 25%, with differences under 50% off and 85% right in sign). RPBE met it. Trends between faces are barely tested. No measured case had a halogen, a precursor or a large ligand, or was on Mo or a silicide.", "In all 26 whole reactions that were checked against tabulated enthalpies (of metal halides, carbonyls and RuO₄), all four methods put the way from the gaseous precursor to the film too far uphill, by a mean 1.6 to 1.9 eV a molecule (47% to 57% of the mean size). Their spread doesn't show this error, and how it's shared among the steps is unknown.", "A random 162 steps were searched again on PET-MAD alone, about three times as hard and from another seed. In rev-vdW-DF2 its top was over 0.1 eV lower (about 14% of a typical barrier) in 24, and that much higher in 11. Only 10 of the lower ones were converged saddles that lead to the products, and those were at most 0.5 eV lower.", "As a test of the program alone, VASP made r²SCAN+rVV10 single points on the same structures for 1099 steps of smaller fragments without spin. Its barriers differed from our DFT code's by a mean 0.004 eV (0.6% of their mean size), and by at most 0.03."], "outcome": "The top is a saddle that was converged on DFT's forces, with a negative curvature along its mode. DFT relaxations from its two sides gave the structures before and after it. Those could stop at 0.05 eV/Å, so either may be a shelf and no true minimum.", "top_above_the_reactants_eV": {"rev-vdW-DF2": 0.69, "r²SCAN+rVV10": 0.74, "optB88-vdW": 0.7, "RPBE": 0.77, "range": "0.08 eV, 11% of their mean size (0.05 eV without RPBE)"}, "reaction_energy_eV": {"rev-vdW-DF2": 0.28, "r²SCAN+rVV10": 0.28, "optB88-vdW": 0.3, "RPBE": 0.29, "range": "0.02 eV, 7% of their mean size (0.02 eV without RPBE)", "signs": "agree"}, "rates": {"about": "By transition-state theory, at kT/h over the highest in free energy of the top and the two sides, with no tunnelling, diffusion or count of equivalent paths. Where two fragments meet, a constant is per site, and is to be multiplied by both coverages. The adsorbate's atoms vibrate harmonically on a rigid slab, with imaginary modes and those under 50 cm⁻¹ raised to that, which understates the entropy of what is loosely bound.", "°C": [200, 300, 400], "forward": {"rev-vdW-DF2_zero_point_change_to_the_top_eV": -0.02, "rev-vdW-DF2_prefactor_over_the_top_at_300_°C_per_s": "2.1e+12", "log10_rate_constant_per_s": {"rev-vdW-DF2": [5.2, 6.4, 7.3], "r²SCAN+rVV10": [4.6, 6.0, 7.0], "optB88-vdW": [5.1, 6.4, 7.3], "RPBE": [4.3, 5.7, 6.7], "range": [0.9, 0.7, 0.6], "range_without_RPBE": [0.6, 0.4, 0.3]}}, "backward": {"rev-vdW-DF2_zero_point_change_to_the_top_eV": -0.01, "rev-vdW-DF2_prefactor_over_the_top_at_300_°C_per_s": "2.6e+12", "log10_rate_constant_per_s": {"rev-vdW-DF2": [8.2, 8.9, 9.5], "r²SCAN+rVV10": [7.7, 8.5, 9.1], "optB88-vdW": [8.3, 9.0, 9.5], "RPBE": [7.4, 8.3, 8.9], "range": [0.9, 0.7, 0.6], "range_without_RPBE": [0.6, 0.5, 0.4]}}}, "in_rev-vdW-DF2": {"apart": {"Cu(P(CH3)3)*": "Cu to 5 Al and 1 Cu", "Cu*": "Cu to 5 Al and 1 Cu", "P(CH3)3*": "P to 1 Cu"}, "along_the_path": {"before": {"eV_against_the_top_on_the_structures_mesh": -0.72, "parting_Cu1–P6_Å": 2.25, "bonded": "Cu to 5 Al and 1 Cu"}, "top": {"eV_against_the_top_on_the_structures_mesh": 0.0, "parting_Cu1–P6_Å": 2.63, "bonded": "Cu to 4 Al and 2 Cu; P to 1 Cu"}, "after": {"eV_against_the_top_on_the_structures_mesh": -0.26, "parting_Cu1–P6_Å": 3.89, "bonded": "Cu to 5 Al and 2 Cu; P to 1 Cu"}}, "at_the_top": {"bonds_to_the_slab_Å": {"Cu1–Al(s)": [2.37, 2.43, 2.6, 2.66], "Cu1–Cu(s)": [2.57, 2.83], "P6–Cu(s)": [2.5]}, "own_bonds_Å": {"Cu1–P6": 2.63, "C2–P6": 1.84, "P6–C7": 1.85, "P6–C11": 1.84}, "bader_charge_e": -0.65, "bader_charges_e": {"Cu1": -0.8, "C2": -0.52, "P6": 1.4, "C7": -0.49, "C11": -0.51}, "work_function_eV": {"clean": 4.6, "with_it": 3.75}, "d_band_centre_of_the_bonded_atoms_when_clean_eV": -3.54, "largest_move_of_a_slab_atom_Å": 0.43, "wavenumbers_cm-1": "77i 52 59 82 90 126 144 154 175 176 201 214 246 268 304 626 681 702 776 822 823 927 930 933 1257 1262 1283 1387 1400 1401 1403 1405 1421 2928 2931 2934 3014 3016 3018 3032 3033 3037", "structure_Å": "Cu1 0.00 0.00 0.10; C2 1.52 -1.22 2.96; H3 0.60 -1.75 2.71; H4 1.61 -1.12 4.06; H5 2.38 -1.79 2.58; P6 1.52 0.45 2.19; C7 2.96 1.24 3.05; H8 3.88 0.73 2.74; H9 3.02 2.30 2.76; H10 2.82 1.15 4.14; C11 0.14 1.29 3.07; H12 -0.81 0.78 2.86; H13 0.32 1.28 4.16; H14 0.06 2.33 2.73; Cu(s) -0.44 -1.63 -2.17; Al(s) 0.63 0.80 -2.04; Al(s) -1.36 2.17 -0.64; Al(s) 1.67 -1.77 -0.82; Cu(s) 2.48 0.63 -0.11; Al(s) -2.01 -1.37 0.09"}}, "run_times": ["a search for a fragment's poses with the learned potential PET-MAD (86 atoms): 909 s on 16 vCPUs (Intel Xeon).", "a search for a step's saddles with the learned potential PET-MAD (86 atoms): 1,060 s on 16 vCPUs (AMD EPYC).", "rev-vdW-DF2 search for a saddle and its ends in our DFT code, with the learned potential PET-MAD choosing the steps (86 atoms): 954 s on 16 vCPUs (AMD EPYC).", "rev-vdW-DF2 relaxation of a slab in our DFT code (72 atoms): 53 s on 16 vCPUs (Intel Xeon).", "rev-vdW-DF2 single point on a slab in our DFT code, with a search for lower electronic states, 3 runs (72 to 86 atoms): 18 to 378 s each on 16 vCPUs (AMD EPYC, Intel Xeon).", "r²SCAN+rVV10 single point on a slab in our DFT code, with a search for lower electronic states, 2 runs (72 to 86 atoms): 162 to 322 s each on 16 vCPUs (AMD EPYC, Intel Xeon).", "optB88-vdW single point on a slab in our DFT code, with a search for lower electronic states, 2 runs (72 to 86 atoms): 32 to 56 s each on 16 vCPUs (AMD EPYC, Intel Xeon).", "RPBE single point on a slab in our DFT code, with a search for lower electronic states, 2 runs (72 to 86 atoms): 27 to 66 s each on 16 vCPUs (AMD EPYC, Intel Xeon).", "searches for saddles and their ends with a learned potential, and not DFT (86 atoms): 30 s on one shared H100.", "rev-vdW-DF2 force constants of an adsorbate by finite differences in our DFT code, 3 runs (86 atoms): 350 to 480 s each on 16 vCPUs (AMD EPYC)."]}